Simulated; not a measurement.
{"formula": "K3Li(SeO4)2", "space_group": "P-3m1", "property": "Bader charges", "method": {"name": "r²SCAN, with Bader's analysis of the density", "program": "our DFT code", "known_error": "In our tests on over 100 crystals, our DFT code's and VASP's mean charges of an element differed by 0.01 e in the median, and by about 0.3 e at most, in perchlorates, where our DFT code's match a calculation with all the electrons."}, "notes": ["A Bader charge is not an oxidation state: in a salt it's usually smaller, and in an alloy it also counts how the atoms share the space.", "Our own script averages the atoms' charges, and gives any maximum of the density on a bond between two like atoms of a non-metal or metalloid to those atoms.", "The remaining notes are on the crystal's structure and ground state.", "The gap in r²SCAN is typically 20 to 30% too narrow, by our tests."], "values": {"mean_charges_e": {"K": 0.87, "Li": 0.94, "Se": 2.94, "O": -1.18}, "mean_basin_volumes_Å3": {"K": 18.3, "Li": 3.6, "Se": 8.1, "O": 16.8}}, "structure": {"cell": {"a": 5.71, "c": 7.393}, "sites": [["K", "1a", 0, 0, 0], ["K", "2d", "1/3", "2/3", 0.3348], ["Li", "1b", 0, 0, 0.5], ["Se", "2d", "1/3", "2/3", 0.7671], ["O", "2d", "1/3", "2/3", 0.9873], ["O", "6i", 0.1771, 0.8229, 0.6871]], "relaxed_in": "r²SCAN", "starting_structure": "a calculated one from the Open Quantum Materials Database"}, "ground_state": {"method": "r²SCAN", "program": "our DFT code", "energy_above_hull_meV_per_atom": 25, "magnetic_order": "none"}, "run_times": {"this_property": ["Our DFT code, r²SCAN single point with Bader charges (14 atoms, 240 k-points): 21 s on 4 vCPUs (Intel Xeon)."]}}